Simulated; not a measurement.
{"formula": "V2CrRu", "space_group": "P4/mmm", "property": "plasma frequency and Fermi velocity", "method": {"name": "r²SCAN", "program": "The DFT code and BoltzTraP2 26.3.1", "known_error": "In our tests on 28 metals, its plasma frequencies missed the measured ones by 13% in the median and were mostly too high, most of all in the magnets Fe and FeSn, at 1.7 and 2.6 times the measured."}, "notes": ["BoltzTraP2 interpolated the bands from 336 irreducible k-points. The sums over the Fermi surface are at 300 K, without spin–orbit coupling. The plasma frequency is Drude's, unscreened. All electrons are taken to have one mean free path λ, which isn't calculated. Correlations that make electrons heavier are left out.", "These are the figures of the magnetic order that is given, and can change much with that order.", "The remaining notes are on the crystal's structure and ground state.", "r²SCAN puts the magnetic metals Cr, Fe and Co too low in energy beside many of their compounds, so one that has been made can seem unstable, most of all where that element is among its competing phases.", "r²SCAN can give a metal moments that are too large, or that the real one lacks, and can choose the wrong order."], "values": {"plasma_frequency_eV": 4.91, "rms_fermi_velocity_1e5_m_per_s": 4.82, "resistivity_times_mean_free_path_1e-16_ohm_m2": 10.6, "lowest_plasma_frequency_eV": 4.85, "highest_plasma_frequency_eV": 4.94, "resistivity_times_mean_free_path_along_best_axis_1e-16_ohm_m2": 10.5, "resistivity_times_mean_free_path_along_worst_axis_1e-16_ohm_m2": 10.9, "spin_polarisation_of_current_percent": 22}, "structure": {"cell": {"a": 4.203, "c": 2.969}, "sites": [["V", "2e", 0, 0.5, 0.5], ["Cr", "1a", 0, 0, 0], ["Ru", "1c", 0.5, 0.5, 0]], "relaxed_in": "r²SCAN", "starting_structure": "a calculated one from the Open Quantum Materials Database"}, "ground_state": {"method": "r²SCAN", "program": "dft", "energy_above_hull_meV_per_atom": 19, "magnetic_order": "ferrimagnetic"}, "notes_on_the_results": {"notes": ["The plasma frequency is 4.94 eV in the ab plane and 4.85 along c, with a root mean square of 4.91.", "The resistivity times λ is 10.5 × 10⁻¹⁶ Ω m² in the ab plane and 10.9 along c, with a harmonic mean of 10.6.", "The mean plasma frequency is 3.83 eV for the spin of the positive moments and 3.08 eV for the spin of the negative moments, which add in squares. In these sums the two spins have 0.41 and 0.11 states per eV and atom, with root-mean-square velocities of 4.22 and 6.61 × 10⁵ m/s. With one relaxation time, the current's spin polarisation is 22%, in favour of the spin of the positive moments."]}, "run_times": {"this_property": ["r²SCAN single point with band energies, 3 runs (4 atoms, 3,872 k-points, spin-polarised): from 12 s (bands at 336 k-points) to 24 s (bands at 320 k-points) on 16 vCPUs (Intel Xeon), summing to 53 s.", "BoltzTraP2, band interpolation and Boltzmann transport, 2 runs (4 atoms, 14 bands): 17 s (150 irreducible k-points) and 17 s (336 irreducible k-points) on 4 vCPUs (AMD EPYC).", "Together these used 16 vCPU-minutes."]}}